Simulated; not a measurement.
{"formula": "SrNb2O3(PO4)2", "space_group": "R-3m", "property": "band gap under pressure", "method": {"name": "r²SCAN, from cells of slightly less and more volume with the shape and atoms relaxed, at 0 K", "program": "dft", "known_error": "In our tests of r²SCAN on nine mostly stiff crystals without moments, the gap's dE/d ln V was on average 1.0 eV from the measured one and its dE/dP 7 meV per GPa, though a soft crystal's error per GPa can be many times that."}, "notes": ["The remaining notes are on the crystal's structure and ground state.", "The gap in r²SCAN is typically 20 to 30% too narrow, by our tests."], "caution": "Some of these results are doubtful; see the notes after them.", "values": {"gap_slope_with_pressure_meV_per_GPa": null, "gap_slope_with_log_volume_eV": null, "least_direct_gap_slope_with_log_volume_eV": null, "hydrostatic_bulk_modulus_GPa": 88.0}, "structure": {"cell": {"a": 5.273, "c": 27.755}, "sites": [["Sr", "3a", 0, 0, 0], ["Nb", "6c", 0, 0, 0.127], ["P", "6c", 0, 0, 0.3934], ["O", "6c", 0, 0, 0.3394], ["O", "9d", 0.5, 0, 0.5], ["O", "18h", 0.1591, 0.8409, 0.5868]], "relaxed_in": "r²SCAN", "starting_structure": "a calculated one, made by putting other elements into a structure from the Materials Project or the Crystallography Open Database and relaxing it with the learned potential PET-OMat"}, "ground_state": {"method": "r²SCAN", "program": "dft", "energy_above_hull_meV_per_atom": 32, "band_gap_eV": 2.38, "magnetic_order": "none"}, "notes_on_the_results": {"notes": ["With 2% less and more volume (steps of 0.02 in ln V), and the shape and atoms relaxed, the pressure changes by +1.90 and −1.62 GPa, which is a bulk modulus of 88.0 GPa. Each 1% of volume changes a by 0.20% and c by 0.60%.", "The r²SCAN gap changes by +32 meV when squeezed and by −24 meV when stretched. Those make no single slope. The squeezed side alone gives a dE/d ln V of −1.60 eV and the stretched side −1.19, and neither counts as a result.", "The least direct gap changes by +32 meV when squeezed and by −24 meV when stretched. Those make no single slope. The squeezed side alone gives a dE/d ln V of −1.60 eV and the stretched side −1.19, and neither counts as a result."]}, "run_times": {"this_property": ["r²SCAN relaxation in a fixed cell, 5 runs (16 atoms, 196 k-points): from 7 s (2 steps) to 11 s (5 steps) on 16 vCPUs (AMD EPYC), summing to 46 s.", "r²SCAN single point with band energies, 3 runs (16 atoms, 49 k-points): from 9 s (bands at 25 k-points) to 11 s (bands at 26 k-points) on 4 vCPUs (AMD EPYC), summing to 30 s.", "Together these used 14 vCPU-minutes."]}}